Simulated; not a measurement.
{"formula": "C19H20INO3", "space_group": "P1", "property": "spin–orbit splittings at the band edges", "method": {"name": "r²SCAN with spin–orbit coupling", "program": "dft", "known_error": "In our tests on 11 semiconductors with no atom heavier than tellurium, r²SCAN's split-off energies were typically 5% under the measured ones (in Carrier and Wei, arXiv:cond-mat/0403409), while its gaps are usually too narrow, and its spin splittings have had only one test against measurement (Sakano et al., arXiv:1205.3005)."}, "notes": ["The bands, and so the gap, were made self-consistent with spin–orbit coupling, with no atom moved.", "Coordinates of k are in the reciprocal axes of the conventional cell."], "caution": "The crystal's structure or ground state is in some doubt; see the notes after the results.", "structure": {"cell": {"a": 6.199, "b": 8.166, "c": 9.17, "alpha": 67.25, "beta": 89.15, "gamma": 86.97}, "sites": [["C", "1a", 0, 0, 0], ["C", "1a", 0.0142, 0.4808, 0.1515], ["C", "1a", 0.0537, 0.5128, 0.9905], ["C", "1a", 0.1136, 0.0787, 0.6866], ["C", "1a", 0.1535, 0.5524, 0.2294], ["C", "1a", 0.1835, 0.092, 0.9421], ["C", "1a", 0.2414, 0.1321, 0.783], ["C", "1a", 0.283, 0.6119, 0.7581], ["C", "1a", 0.3215, 0.6487, 0.1513], ["C", "1a", 0.3656, 0.6764, 0.9915], ["C", "1a", 0.4972, 0.2583, 0.5799], ["C", "1a", 0.5411, 0.7796, 0.9083], ["C", "1a", 0.6873, 0.8442, 0.9787], ["C", "1a", 0.7019, 0.3176, 0.1475], ["C", "1a", 0.7359, 0.3574, 0.9862], ["C", "1a", 0.8381, 0.3813, 0.228], ["C", "1a", 0.8706, 0.9442, 0.9049], ["C", "1a", 0.9081, 0.4541, 0.9078], ["C", "1a", 0.9308, 0.9849, 0.747], ["H", "1a", 0.1049, 0.9423, 0.374], ["H", "1a", 0.1184, 0.5351, 0.3506], ["H", "1a", 0.1598, 0.1058, 0.5653], ["H", "1a", 0.1832, 0.7179, 0.6711], ["H", "1a", 0.2502, 0.4849, 0.7531], ["H", "1a", 0.2671, 0.0968, 0.142], ["H", "1a", 0.3573, 0.9297, 0.3825], ["H", "1a", 0.3787, 0.3442, 0.4933], ["H", "1a", 0.4523, 0.6334, 0.7315], ["H", "1a", 0.4243, 0.7065, 0.211], ["H", "1a", 0.53, 0.1363, 0.5589], ["H", "1a", 0.558, 0.8082, 0.7834], ["H", "1a", 0.5677, 0.2391, 0.207], ["H", "1a", 0.6446, 0.3283, 0.5697], ["H", "1a", 0.6259, 0.3098, 0.9224], ["H", "1a", 0.6728, 0.819, 0.1036], ["H", "1a", 0.8139, 0.3568, 0.3518], ["H", "1a", 0.839, 0.9404, 0.6708], ["H", "1a", 0.9259, 0.4848, 0.7827], ["H", "1a", 0.9543, 0.969, 0.1222], ["O", "1a", 0.2327, 0.0121, 0.3394], ["O", "1a", 0.3134, 0.1451, 0.0298], ["O", "1a", 0.4244, 0.22, 0.7371], ["N", "1a", 0.2348, 0.6028, 0.9179], ["I", "1a", 0.7424, 0.769, 0.4478]], "relaxed_in": "r²SCAN+rVV10", "starting_structure": "a measured one from the Crystallography Open Database"}, "values": {"r²SCAN_gap_without_the_coupling_eV": 1.48, "r²SCAN_gap_with_the_coupling_eV": 1.48, "valence_top_at": "zone-boundary point k = (0, 0, 0.5)", "conduction_bottom_at": "zone-boundary point k = (0, 0, 0.5)", "valence_spin_splitting_meV": 0, "valence_spin_splitting_coefficient_α_eV_Å": "under 0.05", "conduction_spin_splitting_meV": 0, "conduction_spin_splitting_coefficient_α_eV_Å": "under 0.05"}, "ground_state": {"method": "r²SCAN+rVV10", "program": "dft", "energy_above_hull_meV_per_atom": 180, "magnetic_order": "none"}, "notes_on_the_results": {"notes": ["Without the coupling, neither edge is a threefold level that lies clear of the other bands, so no split-off energy is given.", "Spins at the valence edge: the band's two branches lie within 1 meV of each other. Near the zone-boundary point k = (0, 0, 0.5) they have no splitting that is linear in k, or one with a coefficient under 0.05 eV Å. The fit gives about 0.025, which is too small to be resolved here.", "Spins at the conduction edge: the band's two branches lie within 1 meV of each other. Near the zone-boundary point k = (0, 0, 0.5) they have no splitting that is linear in k, or one with a coefficient under 0.05 eV Å. The fit gives about 0.008, which is too small to be resolved here.", "The remaining notes are on the crystal's structure and ground state.", "In our tests on crystals of molecules, so narrow a gap in r²SCAN+rVV10 was typically 25 to 40% narrower than HSE06's, which may itself be too narrow."]}, "run_times": {"this_property": ["r²SCAN single point, 2 runs (44 atoms): 14 s (24 k-points) and 15 s (96 k-points) on 16 vCPUs.", "r²SCAN single point with band energies, 2 runs (44 atoms, 24 k-points): 6 s (bands at 7 k-points) and 41 s (bands at 116 k-points) on 16 vCPUs.", "r²SCAN+SOC single point with band energies (44 atoms, 24 k-points, with a search for the band edges over many further k-points): 3.5 min on 16 vCPUs (Intel Xeon).", "Together these used 76 vCPU-minutes."]}}